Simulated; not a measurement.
{"formula": "InTe", "space_group": "R-3m", "property": "point defect", "of": {"defect": "As on Te's site"}, "method": {"name": "DD-RSH-CAM supercell at one k-point, with the atoms held where r²SCAN+rVV10 left them after a search in PBEsol, and corrected for its size", "program": "VASP 6.6.1, with our DFT code for the band gap and the permittivities, and pydefect 0.10.1 for the correction", "known_error": "Four deep acceptors' levels were 0.4 to 1.2 eV deeper than measured."}, "notes": ["Charges from +1 to −1 were calculated, in a supercell of 48 atoms whose images lie 12.7 Å apart. There, at one mean-value k-point, away from Γ, VASP relaxed eight defect structures with PBEsol, and then, with r²SCAN+rVV10, the best at each charge that the defect held. A relaxation stops, often at its first step in the second functional, once it is predicted to gain under 4 meV more in the first or 8 meV in the second, and that gain is counted. One that runs out of steps may have up to 50 meV left. The size correction (after Kumagai and Oba) uses a static permittivity of 8.7 to 11.7 by axis.", "Only the nearest neighbours are listed, so longer bonds may be left out.", "A shallow level's depth isn't the hybrid's own, since the model takes its mass and permittivity from the study in r²SCAN.", "The remaining notes are on the crystal's structure and ground state.", "Without spin–orbit coupling, a narrow gap in r²SCAN+rVV10 of a compound of Sb, Te, Hg or Tl can be too wide as well as too narrow."], "caution": "Some of these results are doubtful; see the notes after them.", "values": {"host_band_gap_eV": 1.17, "stable_charges": [0, -1], "transition_levels": [{"charges": "0/-1", "above_valence_band_eV": 0.03, "below_conduction_band_eV": 1.15, "kind": "shallow acceptor"}]}, "structure": {"cell": {"a": 4.317, "c": 26.71}, "sites": [["In", "6c", 0, 0, 0.052], ["Te", "6c", 0, 0, 0.2298]], "relaxed_in": "r²SCAN+rVV10", "starting_structure": "a calculated one from the Alexandria database"}, "ground_state": {"method": "r²SCAN+rVV10", "program": "our DFT code", "energy_above_hull_meV_per_atom": 0, "magnetic_order": "none"}, "notes_on_the_results": {"notes": ["VASP then ran DD-RSH-CAM on two of the defect's structures and on the perfect cell, with the atoms held. Those are the states that were stable in r²SCAN or might become so, and the hybrid hasn't tested any other charge. The valence-band top is the perfect cell's highest level, moved by r²SCAN's step from its k-point to the true top, and the gap of 1.2 eV is DD-RSH-CAM's by our DFT code. These values leave out spin–orbit coupling, which narrows the ground state's gap by 0.10 eV. DD-RSH-CAM's share of exact exchange falls from 100% at short range to 12% at long range, which is the inverse of the crystal's electronic permittivity, and is half way between at 0.4 Å.", "As the Fermi level rises through the gap, the defect's charge goes from 0 to −1. (0/−1) is shallow: no deeper state of its hole was found, and a hydrogen-like model with a calculated band mass of 0.23 free-electron masses binds it by roughly 0.028 eV. No positive state was found to be stable in the gap.", "Counting from the valence-band top, the study from r²SCAN+rVV10's energies, in HSE06's gap of 1.0 eV, has (0/−1) shallow, about 0.028 eV from the valence-band top by a hydrogen-like model.", "At a charge of −1, it has 3 In at 2.64 Å, where Te had 3 In at 2.85 Å.", "In DD-RSH-CAM some of the charge is in a band at a charge of 0, so that state is left out.", "These further numbers aren't settled. A state at a charge of 0 isn't counted, since some of the charge is in a band. If it is counted, then by DD-RSH-CAM's own states, at 0 and −1, (0/−1) lies 0.27 eV above the valence-band top. The energy of so spread a hole depends on the cell. At its one k-point, the perfect crystal's highest filled level lies 0.18 eV below the valence-band top, and the hole gains up to 0.18 eV by exchange with itself."]}, "run_times": {"this_property": ["Our DFT code, r²SCAN DFPT permittivity and Born charges with their ground state (4 atoms, 338 k-points, further k-points of its own for the field's response): 43 s on 16 vCPUs (AMD EPYC).", "Our DFT code, RPA@r²SCAN dielectric matrix at one q-point with its ground state (4 atoms, 4 k-points, 1,290 empty bands, 150 eV screening cutoff): 7 s on 16 vCPUs (AMD EPYC).", "Our DFT code, DD-RSH-CAM single point (4 atoms, 100 k-points): 6.2 min on 16 vCPUs (Intel Xeon).", "Our DFT code, DD-RSH-CAM's screened stand-in single point with band energies (4 atoms, 100 k-points, bands at 2 k-points): 7.8 min on 16 vCPUs (Intel Xeon).", "Our DFT code, r²SCAN single point, 2 runs (4 atoms): 5 s (81 k-points) and 7 s (338 k-points) on 4 vCPUs (AMD EPYC).", "Our DFT code, r²SCAN single point with band energies, 2 runs (4 atoms, 196 k-points): 7 s (bands at 9 k-points) and 9 s (bands at 88 k-points) on 4 vCPUs (AMD EPYC).", "Our DFT code, HSE06 single point with band energies (4 atoms, 100 k-points, bands at 2 k-points): 6.8 min on 16 vCPUs (AMD EPYC).", "Our DFT code, r²SCAN single point with band energies (4 atoms, 196 k-points, bands at 4 k-points): 7 s on 4 vCPUs (AMD EPYC).", "Our DFT code, r²SCAN DFPT Γ-point phonons, permittivity and Born charges with their ground state (4 atoms, 338 k-points, further k-points of its own for the field's response): 43 s on 16 vCPUs (AMD EPYC).", "pydefect, finite-size charge corrections, 8 runs: 2 s each on 4 vCPUs (AMD EPYC), summing to 16 s.", "Its runs, timed or not, include those on the perfect crystal, and the semilocal search for the defect's structures."]}}